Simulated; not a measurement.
{"formula": "Sc2NiAuC", "space_group": "P4/mmm", "property": "Bader charges", "method": {"name": "r²SCAN, with Bader's analysis of the density", "program": "our DFT code", "known_error": "In our tests on over 100 crystals, our DFT code's and VASP's mean charges of an element differed by 0.01 e in the median, and by about 0.3 e at most, in perchlorates, where our DFT code's match a calculation with all the electrons."}, "notes": ["A Bader charge is not an oxidation state: in a salt it's usually smaller, and in an alloy it also counts how the atoms share the space.", "Our own script averages the atoms' charges, and gives any maximum of the density on a bond between two like atoms of a non-metal or metalloid to those atoms.", "Electrons between the atoms, as in an electride, count as an atom's unless the density has a maximum there.", "The values leave out spin–orbit coupling."], "structure": {"cell": {"a": 4.567, "c": 3.671}, "sites": [["Sc", "2e", 0, 0.5, 0.5], ["Ni", "1a", 0, 0, 0], ["Au", "1c", 0.5, 0.5, 0], ["C", "1b", 0, 0, 0.5]], "relaxed_in": "r²SCAN", "starting_structure": "a calculated one from the Alexandria database"}, "values": {"mean_charges_e": {"Sc": 1.69, "Ni": -0.04, "Au": -1.63, "C": -1.7}, "mean_basin_volumes_Å3": {"Sc": 10.4, "Ni": 14.4, "Au": 28.6, "C": 12.8}}, "ground_state": {"method": "r²SCAN", "program": "our DFT code", "energy_above_hull_meV_per_atom": 13, "magnetic_order": "none"}, "run_times": {"this_property": ["Our DFT code, r²SCAN single point with Bader charges (5 atoms, 1,152 k-points): 15 s on 4 vCPUs (AMD EPYC)."]}}